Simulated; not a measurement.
{"formula": "Ni2Mo3O8", "space_group": "P6_3mc", "property": "refractive index and optical absorption", "method": {"name": "r²SCAN+U by independent particles, moved to HSE06's gap, without excitons, local fields, phonons or spin–orbit coupling", "program": "dft", "known_error": "We have no test on magnets, and in our tests on 54 other crystals with direct gaps over 1.2 eV, it missed the refractive index measured below the gap by 3% on average."}, "notes": ["In a magnet one shift for all transitions is crude, and those within an ion's own shell, which colour many such crystals, are missing.", "The onsets share the error of HSE06's gap. In our tests on 44 magnetic insulators of 3d metals, HSE06 missed the measured gap, mostly an edge of absorption, by 0.7 eV on average, and was usually too wide.", "The remaining notes are on the crystal's structure and ground state.", "In our tests on oxides of divalent Mn or Ni, the gap in r²SCAN with a U was mostly too narrow, by up to 1.8 eV.", "r²SCAN+U can choose the wrong magnetic order, or give one to a crystal that really has none.", "A U works against bonds between atoms of Mo or W, and favours moments in their place: in our tests with r²SCAN, it removed the pairs of MoO₂'s measured structure, and took the real La₂Mo₂O₇ from 9 to 67 meV per atom above the hull. This crystal has such bonds, so its energy above the hull is probably too high."], "caution": "Some of these results are doubtful; see the notes after them.", "structure": {"cell": {"a": 5.745, "c": 9.937}, "sites": [["Ni", "2b", "1/3", "2/3", 0], ["Ni", "2b", "1/3", "2/3", 0.4379], ["Mo", "6c", 0.1456, 0.8544, 0.7007], ["O", "2a", 0, 0, 0.0584], ["O", "2b", "1/3", "2/3", 0.8027], ["O", "6c", 0.1691, 0.8309, 0.3165], ["O", "6c", 0.4886, 0.5114, 0.5843]], "relaxed_in": "r²SCAN+U (U = 2.4 eV on Ni and 2.7 eV on Mo)", "starting_structure": "a calculated one from the Materials Cloud three-dimensional crystals database, as copied in the data set Massive Atomic Diversity"}, "values": {"refractive_index_at_long_wavelengths": 2.63, "electronic_permittivity": 6.92, "refractive_index_at_589_nm": 2.83, "refractive_index_at_589_nm_by_polarisation": {"across c": 3.01, "along c": 2.41}, "birefringence_at_long_wavelengths": 0.467, "birefringence_at_589_nm": 0.602, "abbe_number": 9.2, "onset_of_direct_absorption_at_1_per_μm_eV": 2.82, "onset_above_band_gap_eV": 0.03, "onset_of_direct_absorption_at_10_per_μm_eV": 3.16, "direct_absorption_at_589_nm_per_μm": 0, "efficiency_of_an_ideal_solar_cell_0.5_μm_thick_by_direct_absorption_percent": 6.8}, "ground_state": {"method": "r²SCAN+U", "program": "dft", "energy_above_hull_meV_per_atom": 127, "magnetic_order": "antiferromagnetic"}, "notes_on_the_results": {"notes": ["Every transition is moved up by 0.55 eV, which makes the least direct gap 2.79 eV, as in HSE06. That is also its band gap.", "The transition across r²SCAN+U's least direct gap is weak: its Kane energy 2|p|²/m is 0.09 eV, as a mean over polarisations (0.13 across c and 0.00 along c). That is summed over the 2 transitions within about 0.03 eV of the lowest. The first transition at that point whose mean Kane energy is 1 eV or more lies 1.21 eV higher.", "Some polarisation reaches 1 per μm at 2.81 eV, and at 2.94 eV all of them do, a spread of 0.13 eV. By axis, it is first reached at 2.81 eV across c and 2.94 eV along c.", "Up to 10 eV, the mean ε₂, smoothed, has peaks of 16 at 4.3 eV and 7.0 at 9.1 eV.", "Sunlight (AM1.5G) offers 3.2 mA/cm² above the band gap of 2.79 eV, of which a film 500 nm thick on a mirror, with no reflection at its front, absorbs 3.0. With only the radiative loss of a perfect absorber with that gap, a film's efficiency would be 6.8%.", "The order of its spins splits polarisations that the given structure makes alike, so the spread of the onsets is unsure, and the birefringence may owe something to that order."]}, "run_times": {"this_property": ["HSE06 single point with band energies (52 atoms, 16 k-points, bands at 4 k-points, spin-polarised): 18 min on 32 vCPUs (AMD EPYC).", "r²SCAN+U single point with independent-particle optics, 2 runs (52 atoms, 96 k-points, spin-polarised): 13 min (1 k-point for the optics, 169 empty bands) and 2.5 h (233 empty bands) on 16 vCPUs (AMD EPYC).", "Together these used 53 vCPU-hours."]}}